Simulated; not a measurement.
{"step": "CH2C* → CHC* + H*", "face": "W(110)", "about": "Part of a network of reactions for the thermal atomic layer deposition of W on itself. The slab was cut from the crystal at rev-vdW-DF2's lattice (a = 3.172 Å), and is 6.7 Å thick, with its lowest 50% of atoms held. In rev-vdW-DF2's tests of this slab with Cl, CO and an adatom, a finer k-mesh than the energies' moved an energy of adsorption by up to 0.04 eV (2.1%), a wider cell (where the site was the same) by 0.010 eV (0.5%), and more held layers by 0.02 eV (0.8%), where the percentages are of those energies' mean size.", "method": "Plane-wave PAW DFT in our DFT code. rev-vdW-DF2 made the structures and vibrations, from starts that learned potentials proposed, and r²SCAN+rVV10, optB88-vdW and RPBE are single points on those structures. optB88-vdW is close kin to rev-vdW-DF2, so their agreement shows little, and RPBE has no dispersion, so it binds large fragments too weakly. A star marks what is adsorbed. Each fragment is alone in its cell on a clean face, where a film that grows is crowded and rough. Energies are electronic, with no zero-point energy unless they say so. The slab is W64, with its lowest 32 atoms held, in a cell of 1.14 nm² by 22.5 Å, with a dipole correction. Its k-mesh is 3×3 for structures and 3×3 for energies, which are extrapolated from a Gaussian smearing of 0.2 eV. Each energy had a search for lower electronic states. rev-vdW-DF2's also tested for a magnet, and the other methods have spin only where it found one. Wavenumbers are with the slab held still, so by the reduced mass the stretch of a bond to one of its atoms is too low, by up to about half where that atom is much the lighter. Reactants and products are each at their lowest found, and apart, from runs that aren't among those timed here. Atoms count as bonded within 1.22 times the sum of their covalent radii plus 0.1 Å, and hollows of different stacking aren't told apart.", "search": "The learned potential PET-MAD began 18 scans and 40 guesses with the bonds half made, and refined the lowest, which it also tried at 24 other places. Another learned potential climbed from 32 copies of the lowest tops. DFT tried 2 of the lowest paths, and a lower one may exist. Moves between sites and conformers are taken to be faster than the step. One calculator jumped between all these structures, which is the likely cause of any warning on its trajectory's energy.", "known_errors": ["Against 15 barriers of small molecules on Ru, Rh, Ir and NiAl, derived from measurements (three are those of functionals that match molecular beams, one of them RPBE), the mean absolute error was 0.41 eV (46% of the mean size) in rev-vdW-DF2, 0.50 (55%) in r²SCAN+rVV10, 0.35 (39%) in optB88-vdW and 0.16 (18%) in RPBE. On average rev-vdW-DF2 put the 7 from the gas 0.56 eV (77%) too low, the 5 splittings on the surface 0.29 eV (31%) too low and the 3 recombinations 0.28 eV (22%) too high. In rev-vdW-DF2, 29 differences between them of over 0.2 eV (0.87 on average) were 58% off, and 86% had the right sign. So rev-vdW-DF2 missed our pass mark (0.2 eV and 25%, with differences under 50% off and 85% right in sign). RPBE met it. Trends between faces are barely tested. No measured case had a halogen, a precursor or a large ligand, or was on Mo or a silicide.", "A random 162 steps were searched again on PET-MAD alone, about three times as hard and from another seed. In rev-vdW-DF2 its top was over 0.1 eV lower (about 14% of a typical barrier) in 24, and that much higher in 11. Only 10 of the lower ones were converged saddles that lead to the products, and those were at most 0.5 eV lower.", "As a test of the program alone, VASP made r²SCAN+rVV10 single points on the same structures for 1099 steps of smaller fragments without spin. Its barriers differed from our DFT code's by a mean 0.004 eV (0.6% of their mean size), and by at most 0.03."], "outcome": "The top is a saddle that was converged on DFT's forces, with a negative curvature along its mode. DFT relaxations from its two sides gave the structures before and after it. Those could stop at 0.05 eV/Å, so either may be a shelf and no true minimum.", "top_above_the_reactants_eV": {"rev-vdW-DF2": 0.18, "r²SCAN+rVV10": 0.11, "optB88-vdW": 0.23, "RPBE": 0.21, "range": "0.12 eV, 66% of their mean size (0.12 eV without RPBE)"}, "reaction_energy_eV": {"rev-vdW-DF2": -1.12, "r²SCAN+rVV10": -1.32, "optB88-vdW": -1.05, "RPBE": -1.09, "range": "0.27 eV, 24% of their mean size (0.27 eV without RPBE)", "signs": "agree"}, "rates": {"about": "By transition-state theory, at kT/h over the highest in free energy of the top and the two sides, with no tunnelling, diffusion or count of equivalent paths. Where two fragments meet, a constant is per site, and is to be multiplied by both coverages. The adsorbate's atoms vibrate harmonically on a rigid slab, with imaginary modes and those under 50 cm⁻¹ raised to that, which understates the entropy of what is loosely bound.", "°C": [200, 300, 400], "forward": {"rev-vdW-DF2_zero_point_change_to_the_top_eV": -0.06, "rev-vdW-DF2_prefactor_over_the_top_at_300_°C_per_s": "3.6e+12", "log10_rate_constant_per_s": {"rev-vdW-DF2": [11.2, 11.5, 11.7], "r²SCAN+rVV10": [12.0, 12.1, 12.2], "optB88-vdW": [10.7, 11.0, 11.2], "RPBE": [10.9, 11.2, 11.4], "range": [1.3, 1.1, 1.0], "range_without_RPBE": [1.3, 1.1, 1.0]}}, "backward": {"rev-vdW-DF2_zero_point_change_to_the_top_eV": 0.03, "rev-vdW-DF2_prefactor_over_the_top_at_300_°C_per_s": "7.8e+12", "log10_rate_constant_per_s": {"rev-vdW-DF2": [-1.2, 1.3, 3.0], "r²SCAN+rVV10": [-2.7, 0.1, 2.0], "optB88-vdW": [-1.1, 1.3, 3.1], "RPBE": [-1.3, 1.2, 2.9], "range": [1.6, 1.2, 1.1], "range_without_RPBE": [1.6, 1.2, 1.1]}}}, "in_rev-vdW-DF2": {"apart": {"CH2C*": "C to 3 W; C to 2 W", "CHC*": "C to 3 W (×2)", "H*": "H to 3 W"}, "along_the_path": {"before": {"eV_against_the_top_on_the_structures_mesh": -0.18, "parting_C2–H3_Å": 1.14, "bonded": "C to 3 W; C to 2 W"}, "top": {"eV_against_the_top_on_the_structures_mesh": 0.0, "parting_C2–H3_Å": 1.24, "bonded": "C to 3 W (×2); H to 1 W"}, "after": {"eV_against_the_top_on_the_structures_mesh": -1.24, "parting_C2–H3_Å": 3.24, "bonded": "C to 3 W (×2); H to 3 W"}}, "at_the_top": {"bonds_to_the_slab_Å": {"C1–W(s)": [2.01, 2.18, 2.19], "C2–W(s)": [2.31, 2.38, 2.56], "H3–W(s)": [2.04]}, "own_bonds_Å": {"C1–C2": 1.44, "C2–H3": 1.24, "C2–H4": 1.1}, "bader_charge_e": -1.32, "bader_charges_e": {"C1": -0.91, "C2": -0.42, "H3": -0.07, "H4": 0.09}, "work_function_eV": {"clean": 5.02, "with_it": 4.79}, "d_band_centre_of_the_bonded_atoms_when_clean_eV": 0.0, "largest_move_of_a_slab_atom_Å": 0.12, "wavenumbers_cm-1": "177i 309 377 433 523 642 939 1008 1164 1333 1606 2962", "structure_Å": "C1 0.00 0.00 1.32; C2 1.21 -0.66 1.74; H3 1.17 -1.89 1.58; H4 1.55 -0.58 2.78; W(s) -0.37 -1.73 0.03; W(s) -1.29 0.92 0.09; W(s) 1.54 0.86 0.04; W(s) 2.50 -1.73 0.04"}}, "run_times": ["a search for a fragment's poses with the learned potential PET-MAD (68 atoms): 74 s on 16 vCPUs (AMD EPYC).", "a search for a step's saddles with the learned potential PET-MAD (68 atoms): 285 s on 16 vCPUs (AMD EPYC).", "rev-vdW-DF2 search for a saddle and its ends in our DFT code, with the learned potential PET-MAD choosing the steps (68 atoms): 864 s on 16 vCPUs (AMD EPYC).", "rev-vdW-DF2 relaxation of a slab in our DFT code (64 atoms): 78 s on 16 vCPUs (Intel Xeon).", "rev-vdW-DF2 single point on a slab in our DFT code, with a search for lower electronic states, 3 runs (64 to 68 atoms): 35 to 337 s each on 16 vCPUs (AMD EPYC).", "r²SCAN+rVV10 single point on a slab in our DFT code, with a search for lower electronic states, 2 runs (64 to 68 atoms): 196 to 198 s each on 16 vCPUs (Intel Xeon).", "optB88-vdW single point on a slab in our DFT code, with a search for lower electronic states, 2 runs (64 to 68 atoms): 45 to 75 s each on 16 vCPUs (AMD EPYC).", "RPBE single point on a slab in our DFT code, with a search for lower electronic states, 2 runs (64 to 68 atoms): 36 to 58 s each on 16 vCPUs (AMD EPYC, Intel Xeon).", "searches for saddles and their ends with a learned potential, and not DFT (68 atoms): 7 s on one shared H100.", "rev-vdW-DF2 force constants of an adsorbate by finite differences in our DFT code (68 atoms): 651 s on 16 vCPUs (AMD EPYC)."]}